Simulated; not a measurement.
{"formula": "Ba4SnTeI2", "space_group": "P2/m", "property": "Mössbauer parameters", "of": {"nucleus": "119Sn"}, "method": {"name": "r²SCAN+rVV10", "program": "dft", "known_error": "In our tests its isomer shifts missed 27 measured ones by 0.12 mm/s on average, and its splittings were typically a quarter off, and too large for tin(II)."}, "notes": ["The parameters are for atoms at rest. Velocities are for the γ ray of 23.87 keV. The splitting has the sign of eQVzz, for the excited level's tabulated quadrupole moment Q of −132 mb (Stone, IAEA, INDC(NDS)-0833, 2021).", "The isomer shift is against CaSnO₃ or SnO₂, from the density at the nucleus by a straight line that is fitted to the measured shifts of 27 sites. How well it ranks similar crystals hasn't been tested.", "Spin–orbit coupling is left out, which can move the gradients at and beside Sn, Te and I. In our tests it moved some heavy elements' by next to nothing, and Bi's in Bi₂Se₃ by over half."], "caution": "The crystal's structure or ground state is in some doubt; see the notes after the results.", "values": {"sites": {"Sn": {"isomer_shift_mm_per_s": 1.97, "quadrupole_splitting_mm_per_s": -0.32, "Vzz_1e21_V_per_m2": 3.8, "asymmetry": 0.17, "Vzz_axis": "at 70° to its shortest bond (to Ba)"}}}, "structure": {"cell": {"a": 8.742, "b": 5.059, "c": 8.684, "beta": 109.69}, "sites": [["Ba", "2m", 0.2485, 0, 0.7779], ["Ba", "2n", 0.2333, 0.5, 0.2234], ["Sn", "1a", 0, 0, 0], ["Te", "1e", 0.5, 0.5, 0], ["I", "1f", 0, 0.5, 0.5], ["I", "1g", 0.5, 0, 0.5]], "relaxed_in": "r²SCAN+rVV10", "starting_structure": "a calculated one from the Alexandria database"}, "ground_state": {"method": "r²SCAN+rVV10", "program": "dft", "energy_above_hull_meV_per_atom": 13, "magnetic_order": "none"}, "notes_on_the_results": {"notes": ["By Löwdin's projections, Sn's valence shell holds 1.38 s and 3.35 p electrons, of which the p orbital along the axis of Vzz holds 1.13 electrons, and the two across it 1.11 each on average. These counts move charge from anions to cations, so they compare only between sites with like neighbours, and to about 0.03 electron. In our tests an imbalance of under 0.2 electron followed the gradient poorly. In a few test crystals an s electron was worth about +3.6 mm/s of shift, and a p electron −0.4.", "The remaining notes are on the crystal's structure and ground state.", "The ground state's bands, in r²SCAN+rVV10, touch or overlap only slightly, and that functional can close a real gap."]}, "run_times": {"this_property": ["r²SCAN+rVV10 single point with electric field gradients, 2 runs (8 atoms): 28 s (540 k-points) and 58 s (1,024 k-points) on 16 vCPUs (Intel Xeon).", "r²SCAN+rVV10 single point (8 atoms, 250 k-points): 10 s on 16 vCPUs (AMD EPYC).", "Together these used 26 vCPU-minutes."]}}